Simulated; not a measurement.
{"formula": "CsTcHBr6", "space_group": "P-1", "property": "relaxed structure and formation energy", "method": {"name": "r²SCAN+rVV10", "program": "dft"}, "notes": ["The hull is built from a list of measured and predicted phases of these elements, in the same method. Most of those were relaxed by a learned potential and then loosely by DFT, which in a few left the potential's cell as it was.", "In our tests the cohesive energies of 22 transition metals missed by 0.4 eV per atom on average, and a compound carries its elements' errors in proportion.", "The density takes Tc's mass number as 98.", "A label such as Br1 counts that element's sites, in the structure's order.", "The formation energy is relative to bcc Cs, hcp Tc, H₂ molecules and solid Br₂.", "Our list of phases has no other structure of this formula, so none was compared.", "Technetium has no stable isotope, so this crystal is radioactive.", "Its gap is called direct or indirect in the zone of the magnetic cell, which is twice as large as the crystal's primitive cell and folds its bands.", "Without a U, the gap in r²SCAN+rVV10 of a compound with moments on an open d shell can be several times too narrow.", "r²SCAN+rVV10 can choose the wrong magnetic order, or give one to a crystal that really has none."], "structure": {"cell": {"a": 6.43, "b": 6.419, "c": 6.687, "alpha": 77.95, "beta": 77.98, "gamma": 94.67}, "sites": [["Cs", "1a", 0, 0, 0], ["Tc", "1h", 0.5, 0.5, 0.5], ["H", "1g", 0, 0.5, 0.5], ["Br", "2i", 0.159, 0.3121, 0.4377], ["Br", "2i", 0.2862, 0.5648, 0.8325], ["Br", "2i", 0.4293, 0.8491, 0.2972]], "relaxed_in": "r²SCAN+rVV10", "before_relaxation": {"source": "a calculated one from the Alexandria database", "space_group": "P-1", "cell": {"a": 6.65, "b": 6.864, "c": 7.56, "alpha": 70.49, "beta": 73.62, "gamma": 87.25}, "sites": [["Cs", "1a", 0, 0, 0], ["Tc", "1h", 0.5, 0.5, 0.5], ["H", "1g", 0, 0.5, 0.5], ["Br", "2i", 0.1915, 0.3371, 0.4423], ["Br", "2i", 0.2605, 0.545, 0.8053], ["Br", "2i", 0.422, 0.8539, 0.3013]]}}, "values": {"formation_energy_eV_per_atom": -0.864, "energy_above_hull_meV_per_atom": 35, "cohesive_energy_eV_per_atom": 2.94, "band_gap_eV": 1.55, "gap_is_direct": false, "least_direct_gap_eV": 1.64, "density_g_per_cm3": 4.51, "volume_Å3_per_atom": 29.09, "magnetic_order": "antiferromagnetic", "kind_of_order_is_decided_in_this_method": true, "net_moment_μB_per_formula_unit": 0.0, "dimensions_of_bonding": 3, "is_polar": false, "nearest_neighbours_Å": {"H–Br": 1.7, "Tc–Br": 2.49, "Cs–Br": 3.71}, "neighbours": {"Cs": "12 Br at 3.71 to 4.12 Å [CsBr₁₂ cuboctahedron]", "Tc": "6 Br (4 at 2.49 and 2 at 2.57 Å) [TcBr₆ octahedron]", "H": "2 Br at 1.70 Å (180° apart)", "Br1": "1 H at 1.70 Å, 1 Tc at 2.57 Å and 2 Cs at 3.76 and 4.12 Å", "Br2": "1 Tc at 2.49 Å and 2 Cs at 3.71 and 3.76 Å", "Br3": "1 Tc at 2.49 Å and 2 Cs at 3.73 and 3.80 Å"}, "lowest_mixture_of_other_formulas": [{"formula": "Cs2TcBr6", "space_group": "Fm-3m", "share_of_atoms": 0.5, "formation_energy_eV_per_atom": -1.366, "structure_is_by_analogy": true}, {"formula": "TcBr4", "space_group": "Pbca", "share_of_atoms": 0.278, "formation_energy_eV_per_atom": -0.566, "structure_is_from": "the Materials Project"}, {"formula": "HBr", "space_group": "Cmc2_1", "share_of_atoms": 0.222, "formation_energy_eV_per_atom": -0.264, "structure_is_from": "the Materials Project"}], "energy_above_that_mixture_meV_per_atom": 35}, "notes_on_the_results": {"notes": ["DFT reaches this structure both by itself and after a learned potential has taken the relaxation's first steps. No distortion of lower symmetry was looked for, except any that an order of spins or orbitals brings, so the crystal may be unstable against one."], "on_the_method": {"known_error": "On compounds with a large volume per atom in our tests, it missed measured formation enthalpies by 0.06 eV per atom and volumes by 1.7% on average. Its competing phases and elements may have used any of our builds. Put on one zero, their energies agreed within 0.13 meV per atom in nine of ten, but about one magnetic run in fifty ended in another state."}}, "run_times": {"relaxation_and_ground_state": ["The learned potential PET-MAD, first guess at the structure, which DFT may not use (9 atoms): 16 s on 4 vCPUs (AMD EPYC).", "r²SCAN+rVV10 single point, 20 runs (spin-polarised): from 4 s (9 atoms, 48 k-points, light settings) to 18 s (18 atoms, 48 k-points, light settings) on 16 vCPUs, summing to 2.7 min.", "r²SCAN+rVV10 single point, 3 runs (9 atoms, 36 k-points, light settings): from 5 s to 7 s (spin-polarised) on 4 vCPUs (AMD EPYC), summing to 18 s.", "r²SCAN+rVV10 relaxation, 3 runs (9 atoms, spin-polarised): from 5 s (3×3×3 k-mesh, 2 steps) to 15 s (48 k-points, 6 steps) on 16 vCPUs, summing to 27 s.", "r²SCAN+rVV10 single point with band energies, 2 runs (18 atoms, 72 k-points, spin-polarised): 24 s (bands at 67 k-points) and 42 s (bands at 93 k-points) on 16 vCPUs.", "Together these used 71 vCPU-minutes."]}}